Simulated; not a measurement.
{"what": "The least recoil energy that knocks Cl off a surface, as in sputtering and in the ion step of plasma atomic layer etching", "surface": "bare Mo(110), then modified (added Cl: 12 in the cell, or 14.3 per nm²)", "kick": "It's given to the Cl atom, along the outward normal.", "series": "Other records change the material, its ending, the modifier, its coverage, the kicked atoms or the angle.", "method": "Born–Oppenheimer molecular dynamics in plane-wave PAW DFT, with r²SCAN in VASP, a cutoff of 400 eV and no dipole correction. It has a shifted 2×2 mesh, Gaussian smearing of 0.2 eV, whose free energy it follows, and the PAW files Cl and Mo.", "search": "The kicked atoms are given one common velocity, and the rest start still, at 0 K. Velocity Verlet moves them on VASP's forces, with no thermostat and a time step that keeps each move under about 0.1 Å. As bonds stretch, the electrons are solved again from spin-polarised starts, and a lower state is taken. A trial near the threshold then goes back to about where that state became the lower. The energy that it still gains is added to the outward motion of the kicked atoms and their ligands. A trial ends once the leading atom has turned back, or has come clear, with whatever it carries, by 2.5 Å more than the covalent radii's sum and at least 4 Å, or by 0.8 Å less once it's over the whole slab and pulled by under 0.2 eV/Å. One that does neither in 1.6 ps or 700 steps, or that nears the slab's next image, counts as not leaving. One that is clear counts as leaving if it has energy to spare. That is its kinetic energy along the normal, less the binding that remains and the numerical drift of the total energy, of which a hot molecule, or one with atoms that weren't kicked, is charged only its rise's share. The binding comes from the slab and the fragment calculated apart, each neutral and as it stands. Kicks are tried until one that takes it off and one that doesn't lie within 6%. That assumes that a stronger kick never does less, which can fail where the atom runs into others or can take them with it.", "limits": "This is one site and one direction, and counts only the first flight. What leaves is taken to be neutral, and the electrons stay in their lowest state that was found. Their total spin is free to change, which a real flight may be too quick for, and would then cost more. There are no vibrations, which would spread the threshold, and no spin–orbit coupling, which would lower it for a heavy open-shell atom. It isn't the ion energy at which sputtering begins, since an ion passes on only part of its energy, and that has to be turned outwards.", "check_against_measurements": "Three thresholds in r²SCAN were checked against electron-beam damage. A threshold's largest part is the energy to free an atom, which was checked by 24 elements' cohesive energies, without zero-point or spin–orbit terms. In r²SCAN those are a mean of 0.36 eV (6%) off, and the differences between elements 0.51 eV (25%), of which 94% have the right sign. The three thresholds meet the marks that were set beforehand, but those differences miss theirs, of 20%, so a comparison between elemental solids is rough. Its bonds to other elements weren't checked.", "slab": "Mo₆₀Cl₁₂, over 84 Å². The slab was cut from the bulk crystal, with 5 atomic layers. The lowest 2 are held at the bulk's places. The modified layer is the lowest, in r²SCAN+rVV10 in our DFT code, of those that learned potentials proposed after 21,180 trial structures. A plasma leaves a layer that is less ordered, and often thicker. Its lattice is r²SCAN+rVV10's, from our DFT code. Its free atoms were relaxed in r²SCAN in VASP, to a largest force of 0.03 eV/Å.", "threshold_in_r²SCAN": {"no_threshold": "The search was stopped unfinished, for want of computing time. A kick of 1.165 eV took the Cl off, as Cl₄Mo. The threshold may be much lower."}, "the_kicked_atoms": {"about": "In r²SCAN, before the kick. Bonds are judged by distance, up to 1.25 times the covalent radii's sum, but none is counted between a compound's cations, and only one for an H on a non-metal. Bader's charges scatter by about 0.1 e between like atoms.", "kicked_mass_Da": 35.5, "depth_of_the_Cl_under_the_highest_atom_Å": 2.82, "bonds_to_the_rest_Å": {"Cl–Mo": [2.53, 2.63]}, "in_the_way": "Going straight, a kicked Cl would pass 2.14 Å from Mo 60. They're 2.53 Å apart at rest, and their covalent radii sum to 2.56. That atom is carried off too.", "Bader_charges_e": {"the_kicked_Cl": -0.57, "mean_of_the_atoms_that_hold_it": {"Mo": 0.96}}, "the_slab's_moment_μB": 2.38}, "frozen_removal_energy": {"about": "The energy to take the kicked atoms far away with every atom frozen, theirs and the slab's, as single points on the r²SCAN structure. The slab and the free atoms are each neutral, and each the lowest that a few starting spins led to. The other methods start from r²SCAN's electronic states, and only rVV10 has long-range dispersion. Nothing relaxes, so it's more than a desorption energy.", "eV": {"r²SCAN": 3.7, "r²SCAN+rVV10": 3.94, "PBEsol": 4.14, "RPBE": 3.05}, "the_methods": "agree that it costs energy", "spread_eV": 1.08, "spread_%_of_r²SCAN's": 29.3, "moments_in_r²SCAN_μB": {"free Cl": 1, "the slab that is left": 2.72}, "note": "The slab that is left has 2.6 μB in PBEsol and 2.7 μB in RPBE."}, "trials_in_r²SCAN": [{"kick_eV": 1.165, "outcome": "Cl₄Mo leaves", "after_fs": 444, "steps_calculated": 102, "highest_rise_Å": 2.53, "kinetic_energy_along_the_normal_eV": 0.7, "binding_that_remains_eV": 0.09, "spare_eV": 0.62, "drift_of_the_total_energy_%_of_the_kick": -2.9}, {"kick_eV": 1.606, "outcome": "Cl₄Mo leaves", "after_fs": 449, "steps_calculated": 104, "highest_rise_Å": 2.61, "kinetic_energy_along_the_normal_eV": 0.62, "binding_that_remains_eV": 0.08, "spare_eV": 0.55, "drift_of_the_total_energy_%_of_the_kick": -1.7}, {"kick_eV": 2.215, "outcome": "Cl₄Mo leaves", "after_fs": 451, "steps_calculated": 106, "highest_rise_Å": 2.67, "kinetic_energy_along_the_normal_eV": 0.55, "binding_that_remains_eV": 0.08, "spare_eV": 0.47, "drift_of_the_total_energy_%_of_the_kick": -1.1}, {"kick_eV": 3.502, "outcome": "Cl₄Mo leaves", "after_fs": 441, "steps_calculated": 111, "highest_rise_Å": 2.66, "kinetic_energy_along_the_normal_eV": 0.57, "binding_that_remains_eV": 0.17, "spare_eV": 0.4, "drift_of_the_total_energy_%_of_the_kick": -0.1}, {"kick_eV": 3.898, "outcome": "Cl₄Mo leaves", "after_fs": 456, "steps_calculated": 118, "highest_rise_Å": 2.77, "kinetic_energy_along_the_normal_eV": 0.61, "binding_that_remains_eV": 0.13, "spare_eV": 0.48, "drift_of_the_total_energy_%_of_the_kick": -0.1}, {"kick_eV": 5.191, "outcome": "Cl₄Mo leaves", "after_fs": 395, "steps_calculated": 113, "highest_rise_Å": 3.82, "kinetic_energy_along_the_normal_eV": 0.87, "binding_that_remains_eV": 0.46, "spare_eV": 0.41, "drift_of_the_total_energy_%_of_the_kick": -0.1}, {"kick_eV": 5.477, "outcome": "Cl₄Mo leaves", "after_fs": 336, "steps_calculated": 92, "highest_rise_Å": 4.93, "kinetic_energy_along_the_normal_eV": 0.94, "binding_that_remains_eV": 0.44, "spare_eV": 0.5, "drift_of_the_total_energy_%_of_the_kick": 0.0}], "the_slowest_flight_that_left": {"about": "In r²SCAN, after the kick of 1.165 eV. The rise, the kinetic energy and the pull are along the normal, for the centre of mass of the kicked atoms with any ligands that hung on them, less any that have broken away. Their moment is that within the PAW spheres, which hold only part of it.", "columns": ["fs", "rise_Å", "kinetic_energy_eV", "the_cell's_potential_energy_eV", "pull_back_eV_per_Å", "moment_μB"], "rows": [[24.19, 0.55, 0.59, 0.5, 1.84, 0.03], [144.76, 1.0, 0.01, 0.52, 0.32, 0.05], [234.06, 1.53, 0.17, 0.1, 0.41, 0.02], [368.03, 2.01, 0.0, -0.25, -0.71, 0.04], [439.48, 2.5, 0.09, -0.05, -0.18, 0.03]], "hardest_pull_eV_per_Å": 1.91, "at_a_rise_of_Å": 0.62, "as_Cl₄Mo_comes_clear": {"angle_from_the_normal_deg": 15, "kinetic_energy_of_its_sideways_motion_eV": 0.05, "kinetic_energy_of_its_rotation_and_vibration_eV": 0.21, "kinetic_energy_of_the_slab_eV": 0.2, "largest_move_of_an_atom_of_the_slab_Å": 0.86}}, "tests_of_the_method": {"The frozen removal energy in r²SCAN on a shifted 4×4 mesh": {"eV": 3.69, "difference_eV": -0.01, "difference_%": -0.3}}, "structure": {"about": "In Å, with atoms counted from 0.", "cell": [[10.428, 0.0, 0.0], [-3.792, 8.044, 0.0], [0.0, 0.0, 28.2]], "symbols": ["Mo", "Mo", "Mo", "Mo", "Mo", "Mo", "Mo", "Mo", "Mo", "Mo", "Mo", "Mo", "Mo", "Mo", "Mo", "Mo", "Mo", "Mo", "Mo", "Mo", "Mo", "Mo", "Mo", "Mo", "Mo", "Mo", "Mo", "Mo", "Mo", "Mo", "Mo", "Mo", "Mo", "Mo", "Mo", "Mo", "Mo", "Mo", "Mo", "Mo", "Mo", "Mo", "Mo", "Mo", "Mo", "Mo", "Mo", "Mo", "Cl", "Cl", "Cl", "Cl", "Mo", "Cl", "Mo", "Mo", "Cl", "Mo", "Mo", "Mo", "Mo", "Mo", "Mo", "Cl", "Cl", "Cl", "Cl", "Mo", "Mo", "Mo", "Cl", "Cl"], "positions": [[-0.474, 4.692, 2.0], [0.0, 7.373, 2.0], [1.422, 0.67, 2.0], [1.896, 3.352, 2.0], [2.37, 6.033, 2.0], [4.266, 2.011, 2.0], [4.74, 4.692, 2.0], [5.214, 7.373, 2.0], [6.636, 0.67, 2.0], [7.11, 3.352, 2.0], [-2.844, 6.033, 2.0], [-0.948, 2.011, 2.0], [0.948, 5.362, 4.223], [5.214, 0.0, 4.223], [2.844, 1.341, 4.223], [3.318, 4.022, 4.223], [3.792, 6.703, 4.223], [5.688, 2.681, 4.223], [6.162, 5.362, 4.223], [0.0, 0.0, 4.223], [8.058, 1.341, 4.223], [-1.896, 4.022, 4.223], [-1.422, 6.703, 4.223], [0.474, 2.681, 4.223], [2.372, 6.015, 6.441], [6.625, 0.669, 6.466], [4.249, 2.017, 6.433], [4.753, 4.684, 6.449], [3.78, 6.704, 8.682], [8.103, 1.354, 8.725], [6.104, 5.334, 8.653], [-0.892, 2.071, 10.86], [7.103, 3.343, 6.459], [11.383, -1.991, 6.448], [8.996, -0.668, 6.459], [9.472, 1.998, 6.43], [8.56, 4.017, 8.608], [12.801, -1.351, 8.684], [10.405, 0.011, 8.685], [10.927, 2.697, 8.759], [11.878, 0.573, 10.956], [8.039, 8.721, 6.457], [12.321, 3.357, 6.444], [9.951, 4.675, 6.454], [10.434, 7.363, 6.451], [9.476, 9.342, 8.642], [11.888, 8.07, 8.633], [12.594, 6.039, 10.713], [7.765, 15.178, 15.569], [2.16, -1.444, 12.613], [11.727, 4.833, 12.747], [-4.072, 8.641, 12.716], [9.866, 4.686, 11.015], [-5.747, 7.58, 16.387], [5.705, 2.655, 8.718], [7.181, 3.401, 10.86], [8.754, 3.422, 12.858], [4.025, 1.782, 10.766], [13.761, 3.998, 8.713], [11.373, 5.389, 8.69], [9.885, 14.672, 14.919], [4.749, 4.694, 10.837], [3.068, 8.696, 10.958], [9.194, 9.939, 12.805], [7.136, -3.583, 15.693], [11.44, 14.004, 13.054], [7.158, 0.72, 13.569], [5.114, 7.313, 10.902], [-2.832, 5.981, 10.631], [1.963, 3.359, 10.853], [1.663, 11.114, 12.548], [11.421, 7.818, 11.968]], "held_atoms": [0, 1, 2, 3, 4, 5, 6, 7, 8, 9, 10, 11, 12, 13, 14, 15, 16, 17, 18, 19, 20, 21, 22, 23], "kicked_atoms": [66], "direction_of_the_kick": [0, 0, 1], "moves_of_over_0.2_Å_by_the_end_of_the_trial_at_1.165_eV": {"Cl 48": [0.23, -0.37, 1.57], "Cl 49": [0.25, 0.19, -0.22], "Mo 52": [0.18, 0.19, -0.11], "Cl 53": [-0.64, -1.92, 3.06], "Cl 56": [0.03, 0.05, -0.23], "Mo 57": [0.26, 0.14, 0.12], "Mo 60": [0.21, -0.4, 2.45], "Mo 62": [-0.22, 0.01, -0.38], "Cl 64": [0.4, -0.07, 0.55], "Cl 65": [-0.73, 0.18, -0.41], "Cl 66": [1.68, -1.49, 2.53], "Cl 70": [0.11, 0.18, 0.16], "Cl 71": [0.44, 0.25, 0.47]}}, "run_times": ["r²SCAN relaxation in VASP, 2 runs (72 atoms): 1,453 to 5,314 s each on 32 vCPUs (AMD EPYC).", "single point in VASP (r²SCAN), 11 runs (67 to 72 atoms): 454 to 2,980 s each on 32 vCPUs (AMD EPYC, Intel Xeon).", "single points of a free atom or molecule in VASP, in several spin states (r²SCAN), 8 runs (1 to 5 atoms): 31 to 383 s each on 16 vCPUs (AMD EPYC, Intel Xeon).", "a leg of a r²SCAN trajectory in VASP, 24 runs (72 atoms): 2,234 to 10,247 s each on 32 vCPUs (AMD EPYC, Intel Xeon).", "single points in VASP (r²SCAN, r²SCAN+rVV10, PBEsol, RPBE), 2 runs (71 to 72 atoms): 1,547 to 3,266 s each on 32 vCPUs (AMD EPYC, Intel Xeon).", "single points of a free atom or molecule in VASP, in several spin states (r²SCAN, r²SCAN+rVV10, PBEsol, RPBE) (1 atoms): 41 s on 16 vCPUs (AMD EPYC).", "r²SCAN single point in VASP, with Bader's charges by critic2 (72 atoms): 2,696 s on 32 vCPUs (AMD EPYC)."]}